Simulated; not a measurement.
{"formula": "SrPtN", "space_group": "P4_2/mmc", "property": "plasma frequency and Fermi velocity", "method": {"name": "r²SCAN", "program": "The DFT code and BoltzTraP2 26.3.1", "known_error": "In our tests on 28 metals, its plasma frequencies missed the measured ones by 13% in the median and were mostly too high, most of all in the magnets Fe and FeSn, at 1.7 and 2.6 times the measured."}, "notes": ["BoltzTraP2 interpolated the bands from 440 irreducible k-points. The sums over the Fermi surface are at 300 K, without spin–orbit coupling. The plasma frequency is Drude's, unscreened. All electrons are taken to have one mean free path λ, which isn't calculated. Correlations that make electrons heavier are left out."], "values": {"plasma_frequency_eV": 4.7, "rms_fermi_velocity_1e5_m_per_s": 7.42, "resistivity_times_mean_free_path_1e-16_ohm_m2": 16.7, "lowest_plasma_frequency_eV": 1.03, "highest_plasma_frequency_eV": 5.71, "resistivity_times_mean_free_path_along_best_axis_1e-16_ohm_m2": 11.3, "resistivity_times_mean_free_path_along_worst_axis_1e-16_ohm_m2": 302}, "structure": {"cell": {"a": 3.83, "c": 7.683}, "sites": [["Sr", "2e", 0, 0, 0.25], ["Pt", "2b", 0.5, 0.5, 0], ["N", "2c", 0, 0.5, 0]], "relaxed_in": "r²SCAN", "starting_structure": "a calculated one from the Alexandria database"}, "ground_state": {"method": "r²SCAN", "program": "dft", "energy_above_hull_meV_per_atom": 0, "magnetic_order": "none"}, "notes_on_the_results": {"notes": ["The plasma frequency is 5.71 eV in the ab plane and 1.03 along c, with a root mean square of 4.70. On their own k-mesh, these sums have 0.29 states per eV and atom at the Fermi level.", "The resistivity times λ is 11.3 × 10⁻¹⁶ Ω m² in the ab plane and 302 along c, with a harmonic mean of 16.7."]}, "run_times": {"this_property": ["r²SCAN single point with band energies, 2 runs (6 atoms, 384 k-points): 12 s (bands at 175 k-points) and 13 s (bands at 75 k-points) on 4 vCPUs (AMD EPYC).", "r²SCAN single point with band energies, 3 runs (6 atoms, 384 k-points): from 8 s to 10 s (both of those: bands at 320 k-points) on 16 vCPUs (AMD EPYC), summing to 27 s.", "BoltzTraP2, band interpolation and Boltzmann transport, 3 runs (6 atoms, 4 bands): from 8 s (440 irreducible k-points) to 9 s (175 irreducible k-points) on 4 vCPUs (AMD EPYC), summing to 26 s.", "Together these used 11 vCPU-minutes."]}}